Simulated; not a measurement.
{"formula": "Sr2ZnGe2OS6", "space_group": "P-42_1m", "property": "vacancy", "of": {"defect": "Sr vacancy", "charge": 0}, "method": {"name": "r²SCAN supercell, relaxed in a fixed cell", "program": "dft", "known_error": "In 25 pure metals the vacancy's energy was 0.3 eV from the measured one on average and up to 1.1 eV off, and five vacancies other than O's in compounds with a gap were 0.2 to 1.1 eV too low; no alloy or metallic compound was checked, and of magnetic compounds only two oxides, whose O vacancies were 0.3 and 0.9 eV too high."}, "notes": ["It is in a supercell of 72 atoms that repeats every 11.3 Å.", "In the compound the chemical potential of Sr is at most its element's, and wherever it is lower, the vacancy costs less by as much.", "Only the neutral defect was calculated, though in a crystal with a gap a charged one may cost less.", "The remaining notes are on the crystal's structure and ground state.", "The gap in r²SCAN is typically 20 to 30% too narrow, by our tests."], "caution": "Some of these results are doubtful; see the notes after them.", "structure": {"cell": {"a": 9.443, "c": 6.205}, "sites": [["Sr", "4e", 0.1584, 0.6584, 0.4998], ["Zn", "2a", 0, 0, 0], ["Ge", "4e", 0.3735, 0.8735, 0.0768], ["O", "2c", 0, 0.5, 0.8047], ["S", "4e", 0.3658, 0.8658, 0.7306], ["S", "8f", 0.0625, 0.1759, 0.7568]], "relaxed_in": "r²SCAN", "starting_structure": "a measured one from the Crystallography Open Database"}, "values": {"formation_energy_with_its_atom_put_in_its_element_eV": 7.36, "element_as": "fcc Sr (space group Fm-3m, ferromagnetic in r²SCAN, unlike the real metal; the moments lower that metal by about 8 meV per Sr atom)", "change_of_net_moment_muB": 0.0}, "ground_state": {"method": "r²SCAN", "program": "dft", "energy_above_hull_meV_per_atom": 0, "magnetic_order": "none"}, "notes_on_the_results": {"notes": ["With no atom moved, it would take 8.89 eV in a run without spin, and perhaps far less with spin.", "Relaxing moves the nearest atoms: 1 O by 0.34 Å outwards; 7 S by between 0.72 Å inwards and 0.04 Å outwards. That counts only the distance from the site, and the whole move is up to 1.19 Å. The distances that shorten by 0.4 Å or more, to under 3.6 Å, are 1 S–S from 3.58 to 2.08 Å and 2 Ge–S from 4.09 to 3.37 Å.", "The crystal's gap in r²SCAN is 2.87 eV, and the vacancy leaves no level deep in it, and no free electrons or holes. Its empty levels lie down to about 0.2 eV under the conduction band, and its filled levels lie up to about 0.3 eV above the valence band.", "A learned potential (PET-OMat) gave DFT its first guess. It also pushed the atoms around this vacancy to look for other minima, and the lowest that it reached in that way led DFT to the form that counts. Such a search can miss a still lower one. Four further starting structures for DFT had a new bond between two of the vacancy's anions. Those gave no clearly lower form. Also relaxed: the same site from its first guess, 0.82 eV higher (its largest move is S's 0.45 Å and its shortest new contact is S–S at 2.81 Å); the same site from a starting structure with bonded anions, 0.93 eV higher (its largest move is S's 1.52 Å and its shortest new contact is S–S at 2.14 Å); the same site from a starting structure with bonded anions, 1.06 eV higher (its largest move is S's 1.80 Å and its shortest new contact is S–S at 2.16 Å); the same site from a starting structure with bonded anions, 1.32 eV higher; the same site from a starting structure with bonded anions, 2.64 eV higher."]}, "run_times": {"this_property": ["The learned potential PET-OMat, relaxations of a supercell with a vacancy (71 atoms, 1 defect position): 92 s on 16 vCPUs (AMD EPYC).", "r²SCAN relaxation in a fixed cell, 10 runs (4 k-points): from 26 s (71 atoms, 5 steps) to 2.0 min (71 atoms, spin-polarised, 9 steps) on 16 vCPUs (AMD EPYC), summing to 9.0 min.", "r²SCAN single point, 20 runs (71 atoms): from 13 s (4 k-points) to 49 s (12 k-points) on 16 vCPUs (AMD EPYC), summing to 11 min.", "r²SCAN single point, 2 runs (24 atoms): 22 s (12 k-points) and 34 s (36 k-points) on 4 vCPUs (AMD EPYC).", "Together these used 5.9 vCPU-hours.", "Its runs, timed or not, include those on the perfect crystal, but not any shared ones behind its element's energy."]}}